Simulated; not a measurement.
{"formula": "Ag2Al2TeS3", "space_group": "C2", "property": "elastic stiffness", "method": {"name": "r²SCAN, from the stresses under strains of about 1% with the atoms relaxed, at 0 K", "program": "dft", "known_error": "In our tests of r²SCAN on semiconductors and insulators without moments, the bulk modulus was typically 6% from the measured one (167 crystals), and the shear modulus 4%, mostly too high (57)."}, "notes": ["The constants are the independent ones, in Voigt's notation, with x along a and y in the plane of a and b.", "The first three moduli are a polycrystal's, as Hill's means of Reuss's and Voigt's bounds, and they give the sound speeds and the Debye temperature. The hydrostatic bulk modulus is a single crystal's, in the limit of zero pressure. The minimum conductivity is Cahill's estimate of what vibrations alone would carry in the same solid fully disordered, at high temperature, and isn't the crystal's.", "An elastically stable crystal can still have unstable vibrations.", "The values leave out spin–orbit coupling.", "The remaining notes are on the crystal's structure and ground state.", "r²SCAN puts Cu's and Ag's filled d levels too high, so such a compound's gap is typically 0.6 to 1.1 eV too narrow, and can close."], "values": {"bulk_modulus_GPa": 59.8, "shear_modulus_GPa": 18.7, "young_modulus_GPa": 50.9, "poisson_ratio": 0.36, "elastically_stable": true, "elastic_constants_GPa": {"C11": 82.2, "C12": 49.3, "C13": 45.7, "C22": 75.1, "C23": 51.3, "C33": 90.6, "C44": 24.2, "C55": 17.3, "C66": 25.1, "C15": -9.8, "C25": 1.0, "C35": 5.1, "C46": -2.8}, "density_g_per_cm3": 4.39, "hydrostatic_bulk_modulus_GPa": 59.6, "bulk_modulus_bounds_GPa": [59.6, 60.1], "shear_modulus_bounds_GPa": [17.4, 20.1], "universal_anisotropy_index": 0.79, "bulk_over_shear_modulus": 3.2, "young_moduli_along_x_y_z_GPa": [39.5, 36.1, 49.5], "linear_compressibilities_along_x_y_z_per_TPa": [6.3, 6.3, 4.18], "longitudinal_sound_speed_km_per_s": 4.4, "transverse_sound_speed_km_per_s": 2.07, "mean_sound_speed_km_per_s": 2.32, "debye_temperature_K": 242, "minimum_lattice_thermal_conductivity_W_per_m_K": 0.58}, "structure": {"cell": {"a": 12.043, "b": 5.796, "c": 6.028, "beta": 117.45}, "sites": [["Ag", "4c", 0.1412, 0, 0.8708], ["Al", "4c", 0.1313, 0.544, 0.3967], ["Te", "2a", 0, 0.3008, 0], ["S", "2b", 0, 0.7446, 0.5], ["S", "4c", 0.2496, 0.2874, 0.6989]], "relaxed_in": "r²SCAN", "starting_structure": "a calculated one from the Open Quantum Materials Database"}, "ground_state": {"method": "r²SCAN", "program": "dft", "energy_above_hull_meV_per_atom": 49, "magnetic_order": "none"}, "run_times": {"this_property": ["r²SCAN relaxation in a fixed cell for the elastic constants, 9 runs (8 atoms, 120 k-points): from 11 s to 21 s (both of those: 5 steps) on 16 vCPUs, summing to 2.1 min."]}}